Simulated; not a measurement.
{"formula": "Hf2Ti3In3", "space_group": "Immm", "property": "magnetic moments under pressure", "method": {"name": "r²SCAN, from cells of slightly less and more volume with the shape and atoms relaxed, at 0 K", "program": "dft", "known_error": "In our tests of r²SCAN on three strongly magnetic metals, the net moment's fall with pressure was within 12% of the measured one in two of them, but three times too small in YFe₂, and in 29 crystals whose d ln m/d ln V was 1 or more, another meta-GGA found no magnetic order in half, and typically differed by a factor of two in the rest."}, "notes": ["The values leave out spin–orbit coupling.", "The remaining notes are on the crystal's structure and ground state.", "r²SCAN can give a metal moments that are too large, or that the real one lacks, and can choose the wrong order."], "values": {"log_moment_slope_with_log_volume": 1.63, "hydrostatic_bulk_modulus_GPa": 102}, "structure": {"cell": {"a": 4.301, "b": 4.225, "c": 17.641}, "sites": [["Hf", "4i", 0, 0, 0.2459], ["Ti", "2a", 0, 0, 0], ["Ti", "4j", 0.5, 0, 0.3803], ["In", "2c", 0.5, 0.5, 0], ["In", "4j", 0.5, 0, 0.1243]], "relaxed_in": "r²SCAN", "starting_structure": "a calculated one from the Alexandria database"}, "ground_state": {"method": "r²SCAN", "program": "dft", "energy_above_hull_meV_per_atom": 13, "magnetic_order": "antiferromagnetic"}, "notes_on_the_results": {"notes": ["With 2% less and more volume (steps of 0.02 in ln V), and the shape and atoms relaxed, in the same magnetic order, the pressure changes by +2.12 and −1.95 GPa, which is a bulk modulus of 102 GPa. Each 1% of volume changes a by 0.39%, b by 0.31% and c by 0.29%.", "The integral of the spin density's size, which is 0.54 μB per atom, changes by −3.28% when squeezed and by +3.24% when stretched, so d ln m/d ln V is 1.63."]}, "run_times": {"this_property": ["r²SCAN relaxation in a fixed cell, 7 runs (16 atoms, 288 k-points, spin-polarised): from 59 s (1 step) to 2.9 min (4 steps) on 16 vCPUs (Intel Xeon), summing to 15 min."]}}